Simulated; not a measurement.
{"material": "amorphous Hf₀.₈B₀.₂O₁.₁₆N₀.₅ on GaN", "family": "amorphous insulators on GaN and silicon carbide", "design": {"channel": "GaN", "host": "Hf", "guest": "B", "share": 0.2, "nitrogen": 0.3}, "what": "one periodic stack of amorphous Hf₀.₈B₀.₂O₁.₁₆N₀.₅ and GaN(0001), with two interfaces", "formula": "Ga120Hf36B9H18N145O57", "method": "Quenched from the melt with the learned potential PET-MAD, and partly relaxed in r²SCAN with the channel's inner planes held. The barriers use this stack's line-up, HSE06 edges for the channel, and dielectric-dependent PBE0 edges for the vibrating glass. The channel is two mirrored halves, whose backs are capped with hydrogen and face each other across a gap.", "check_against_measurements": {"summary": "Barriers for holes were compared with 18 photoemission values from three groups, mostly of simple oxides on GaN. A change of insulator within one group's values was 0.63 eV off, against 1.03 eV for predicting no change, but among the metal oxides alone it was hardly better than predicting no change. Barriers for electrons failed the same check (1.6 eV off, no better than no change), and oxynitrides, the interface's own dipole and the other properties are unchecked.", "properties": {"barrier for holes": {"bar": "missed, with an error in a change of 0.63 eV, where 0.5 was allowed and predicting no change gives 1.03", "least_change_taken_as_resolved": "0.65 eV"}}, "failed": {"barrier for electrons": "an error in a change of 1.63 eV, against a bar of 0.50 and 1.60 for predicting no change"}}, "known_limit": "Against 12 measured cases on GaN and SiC, ten of this method's conduction edges were within about 0.8 eV, as often high as low. MgO's was about 3 eV too low, and that of an oxide of Al and Ti 1.5 eV too high. So a change in the barrier for electrons between insulators was no better than predicting none.", "caveats": ["By our own rule, a cell is partly crystallised if its cations' strongest Bragg peak is over half a perfect crystal's. Glassy ones have 0.15 to 0.4 of it, and some lie between.", "The hybrid's gaps of these glasses can miss those of real films by about 2 eV either way. Silica's is 9.9 eV against a measured 8.9 (Afanas'ev and Stesmans, 2000), and MgO's barriers on GaN are 2.3 eV for holes and 0.1 for electrons, against a measured 1.2 and 2.8 (Supardan and colleagues, 2019)."], "against_photoemission": "This very pair wasn't compared. In the check's HfO₂ on GaN, the barrier for holes is 0.31 eV above the median of 2 series of measurements (whose values span 1.3 eV). Nitrogen moves the valence edge, and this design may miss by another amount.", "quench_ps": 13.8, "partly_crystallised": false, "strongest_bragg_peak_of_the_cations": 0.212, "barriers_ev": {"electrons": 0.91, "holes": 0.513}, "r2scan_gap_at_one_k_point_ev": 2.429, "largest_force_left_ev_angstrom": 0.09, "structure_from_learned_potential": {"lattice_angstrom": [[9.567, 5.524, 0.0], [-9.567, 5.524, 0.0], [0.0, 0.0, 46.471]], "sites_fractional": [["Ga", 0.0007, 0.499, 0.6056], ["Ga", 0.1653, 0.8296, 0.6021], ["Ga", 0.0006, 0.9999, 0.6045], ["Ga", 0.1676, 0.3318, 0.6051], ["Ga", 0.3337, 0.665, 0.6017], ["Ga", 0.3329, 0.1649, 0.603], ["Ga", 0.4951, 0.4958, 0.6027], ["Ga", 0.6672, 0.8351, 0.6016], ["Ga", 0.4998, 0.999, 0.6024], ["Ga", 0.6691, 0.3336, 0.6047], ["Ga", 0.8337, 0.6639, 0.6039], ["Ga", 0.8346, 0.1672, 0.603], ["N", 0.1648, 0.6644, 0.5892], ["N", 0.3312, 0.9981, 0.5895], ["N", 0.1665, 0.1643, 0.59], ["N", 0.3305, 0.4961, 0.5891], ["N", 0.5008, 0.8334, 0.5891], ["N", 0.501, 0.33, 0.59], ["N", 0.666, 0.6655, 0.59], ["N", 0.8357, 0.0013, 0.5897], ["N", 0.6687, 0.1678, 0.5897], ["N", 0.8337, 0.4982, 0.59], ["N", 0.999, 0.8328, 0.5901], ["N", 0.0014, 0.3329, 0.5909], ["Ga", 0.1657, 0.6659, 0.5476], ["Ga", 0.3328, 0.9999, 0.5476], ["Ga", 0.1666, 0.1665, 0.5481], ["Ga", 0.3326, 0.4988, 0.5476], ["Ga", 0.5, 0.8333, 0.5473], ["Ga", 0.5006, 0.3327, 0.5479], ["Ga", 0.6668, 0.6662, 0.5479], ["Ga", 0.8343, 0.0006, 0.5476], ["Ga", 0.6674, 0.1675, 0.5478], ["Ga", 0.8336, 0.4996, 0.5482], ["Ga", 0.9997, 0.8334, 0.548], ["Ga", 0.0007, 0.3339, 0.5485], ["N", 0.0, 0.5, 0.5341], ["N", 0.1667, 0.8333, 0.5341], ["N", 0.0, 0.0, 0.5341], ["N", 0.1667, 0.3333, 0.5341], ["N", 0.3333, 0.6667, 0.5341], ["N", 0.3333, 0.1667, 0.5341], ["N", 0.5, 0.5, 0.5341], ["N", 0.6667, 0.8333, 0.5341], ["N", 0.5, 0.0, 0.5341], ["N", 0.6667, 0.3333, 0.5341], ["N", 0.8333, 0.6667, 0.5341], ["N", 0.8333, 0.1667, 0.5341], ["Ga", 0.0, 0.5, 0.492], ["Ga", 0.1667, 0.8333, 0.492], ["Ga", 0.0, 0.0, 0.492], ["Ga", 0.1667, 0.3333, 0.492], ["Ga", 0.3333, 0.6667, 0.492], ["Ga", 0.3333, 0.1667, 0.492], ["Ga", 0.5, 0.5, 0.492], ["Ga", 0.6667, 0.8333, 0.492], ["Ga", 0.5, 0.0, 0.492], ["Ga", 0.6667, 0.3333, 0.492], ["Ga", 0.8333, 0.6667, 0.492], ["Ga", 0.8333, 0.1667, 0.492], ["N", 0.1667, 0.6667, 0.4782], ["N", 0.3333, 1.0, 0.4782], ["N", 0.1667, 0.1667, 0.4782], ["N", 0.3333, 0.5, 0.4782], ["N", 0.5, 0.8333, 0.4782], ["N", 0.5, 0.3333, 0.4782], ["N", 0.6667, 0.6667, 0.4782], ["N", 0.8333, 1.0, 0.4782], ["N", 0.6667, 0.1667, 0.4782], ["N", 0.8333, 0.5, 0.4782], ["N", 0.0, 0.8333, 0.4782], ["N", 1.0, 0.3333, 0.4782], ["Ga", 0.1667, 0.6667, 0.4361], ["Ga", 0.3333, 1.0, 0.4361], ["Ga", 0.1667, 0.1667, 0.4361], ["Ga", 0.3333, 0.5, 0.4361], ["Ga", 0.5, 0.8333, 0.4361], ["Ga", 0.5, 0.3333, 0.4361], ["Ga", 0.6667, 0.6667, 0.4361], ["Ga", 0.8333, 1.0, 0.4361], ["Ga", 0.6667, 0.1667, 0.4361], ["Ga", 0.8333, 0.5, 0.4361], ["Ga", 0.0, 0.8333, 0.4361], ["Ga", 1.0, 0.3333, 0.4361], ["N", 0.0, 0.5, 0.4223], ["N", 0.1667, 0.8333, 0.4223], ["N", 0.0, 0.0, 0.4223], ["N", 0.1667, 0.3333, 0.4223], ["N", 0.3333, 0.6667, 0.4223], ["N", 0.3333, 0.1667, 0.4223], ["N", 0.5, 0.5, 0.4223], ["N", 0.6667, 0.8333, 0.4223], ["N", 0.5, 0.0, 0.4223], ["N", 0.6667, 0.3333, 0.4223], ["N", 0.8333, 0.6667, 0.4223], ["N", 0.8333, 0.1667, 0.4223], ["Ga", 0.0, 0.5, 0.3802], ["Ga", 0.1667, 0.8333, 0.3802], ["Ga", 0.0, 0.0, 0.3802], ["Ga", 0.1667, 0.3333, 0.3802], ["Ga", 0.3333, 0.6667, 0.3802], ["Ga", 0.3333, 0.1667, 0.3802], ["Ga", 0.5, 0.5, 0.3802], ["Ga", 0.6667, 0.8333, 0.3802], ["Ga", 0.5, 0.0, 0.3802], ["Ga", 0.6667, 0.3333, 0.3802], ["Ga", 0.8333, 0.6667, 0.3802], ["Ga", 0.8333, 0.1667, 0.3802], ["N", 0.1667, 0.6667, 0.3664], ["N", 0.3333, 1.0, 0.3664], ["N", 0.1667, 0.1667, 0.3664], ["N", 0.3333, 0.5, 0.3664], ["N", 0.5, 0.8333, 0.3664], ["N", 0.5, 0.3333, 0.3664], ["N", 0.6667, 0.6667, 0.3664], ["N", 0.8333, 1.0, 0.3664], ["N", 0.6667, 0.1667, 0.3664], ["N", 0.8333, 0.5, 0.3664], ["N", 0.0, 0.8333, 0.3664], ["N", 1.0, 0.3333, 0.3664], ["H", 0.3333, 1.0, 0.3445], ["H", 0.1667, 0.1667, 0.3445], ["H", 0.3333, 0.5, 0.3445], ["H", 0.5, 0.8333, 0.3445], ["H", 0.6667, 0.6667, 0.3445], ["H", 0.6667, 0.1667, 0.3445], ["H", 0.8333, 0.5, 0.3445], ["H", 0.0, 0.8333, 0.3445], ["H", 1.0, 0.3333, 0.3445], ["Ga", 0.0009, 0.5119, 0.0016], ["Ga", 0.168, 0.8391, 0.0007], ["Ga", 0.0003, 0.9987, 0.0035], ["Ga", 0.1666, 0.3336, 0.9986], ["Ga", 0.3284, 0.6603, 1.0], ["Ga", 0.3358, 0.1691, 0.0021], ["Ga", 0.4979, 0.4993, 0.0006], ["Ga", 0.6649, 0.8436, 0.9979], ["Ga", 0.5016, 0.0023, 0.0013], ["Ga", 0.6676, 0.3367, 0.0004], ["Ga", 0.8283, 0.6667, 0.0001], ["Ga", 0.8373, 0.1773, 0.9968], ["N", 0.1689, 0.6741, 0.0148], ["N", 0.3339, 0.0029, 0.0148], ["N", 0.1671, 0.1685, 0.0137], ["N", 0.332, 0.4961, 0.0142], ["N", 0.495, 0.8304, 0.0134], ["N", 0.5016, 0.3352, 0.0144], ["N", 0.6623, 0.6721, 0.0129], ["N", 0.8361, 0.009, 0.0131], ["N", 0.6708, 0.1718, 0.0139], ["N", 0.8304, 0.5034, 0.0149], ["N", 0.9969, 0.8294, 0.0149], ["N", 0.0036, 0.3418, 0.0125], ["Ga", 0.1673, 0.6678, 0.0562], ["Ga", 0.3335, 0.9999, 0.0564], ["Ga", 0.1671, 0.1678, 0.0562], ["Ga", 0.3331, 0.4994, 0.0559], ["Ga", 0.4994, 0.8324, 0.0555], ["Ga", 0.501, 0.3339, 0.0563], ["Ga", 0.6661, 0.6679, 0.0553], ["Ga", 0.8327, 0.0014, 0.0554], ["Ga", 0.6682, 0.1679, 0.0556], ["Ga", 0.8328, 0.5005, 0.0563], ["Ga", 0.9996, 0.8317, 0.0565], ["Ga", 0.0003, 0.3339, 0.0551], ["N", 0.0, 0.5, 0.0697], ["N", 0.1667, 0.8333, 0.0697], ["N", 0.0, 0.0, 0.0697], ["N", 0.1667, 0.3333, 0.0697], ["N", 0.3333, 0.6667, 0.0697], ["N", 0.3333, 0.1667, 0.0697], ["N", 0.5, 0.5, 0.0697], ["N", 0.6667, 0.8333, 0.0697], ["N", 0.5, 0.0, 0.0697], ["N", 0.6667, 0.3333, 0.0697], ["N", 0.8333, 0.6667, 0.0697], ["N", 0.8333, 0.1667, 0.0697], ["Ga", 0.0, 0.5, 0.1118], ["Ga", 0.1667, 0.8333, 0.1118], ["Ga", 0.0, 0.0, 0.1118], ["Ga", 0.1667, 0.3333, 0.1118], ["Ga", 0.3333, 0.6667, 0.1118], ["Ga", 0.3333, 0.1667, 0.1118], ["Ga", 0.5, 0.5, 0.1118], ["Ga", 0.6667, 0.8333, 0.1118], ["Ga", 0.5, 0.0, 0.1118], ["Ga", 0.6667, 0.3333, 0.1118], ["Ga", 0.8333, 0.6667, 0.1118], ["Ga", 0.8333, 0.1667, 0.1118], ["N", 0.1667, 0.6667, 0.1256], ["N", 0.3333, 1.0, 0.1256], ["N", 0.1667, 0.1667, 0.1256], ["N", 0.3333, 0.5, 0.1256], ["N", 0.5, 0.8333, 0.1256], ["N", 0.5, 0.3333, 0.1256], ["N", 0.6667, 0.6667, 0.1256], ["N", 0.8333, 1.0, 0.1256], ["N", 0.6667, 0.1667, 0.1256], ["N", 0.8333, 0.5, 0.1256], ["N", 0.0, 0.8333, 0.1256], ["N", 1.0, 0.3333, 0.1256], ["Ga", 0.1667, 0.6667, 0.1677], ["Ga", 0.3333, 1.0, 0.1677], ["Ga", 0.1667, 0.1667, 0.1677], ["Ga", 0.3333, 0.5, 0.1677], ["Ga", 0.5, 0.8333, 0.1677], ["Ga", 0.5, 0.3333, 0.1677], ["Ga", 0.6667, 0.6667, 0.1677], ["Ga", 0.8333, 1.0, 0.1677], ["Ga", 0.6667, 0.1667, 0.1677], ["Ga", 0.8333, 0.5, 0.1677], ["Ga", 0.0, 0.8333, 0.1677], ["Ga", 1.0, 0.3333, 0.1677], ["N", 0.0, 0.5, 0.1814], ["N", 0.1667, 0.8333, 0.1814], ["N", 0.0, 0.0, 0.1814], ["N", 0.1667, 0.3333, 0.1814], ["N", 0.3333, 0.6667, 0.1814], ["N", 0.3333, 0.1667, 0.1814], ["N", 0.5, 0.5, 0.1814], ["N", 0.6667, 0.8333, 0.1814], ["N", 0.5, 0.0, 0.1814], ["N", 0.6667, 0.3333, 0.1814], ["N", 0.8333, 0.6667, 0.1814], ["N", 0.8333, 0.1667, 0.1814], ["Ga", 0.0, 0.5, 0.2236], ["Ga", 0.1667, 0.8333, 0.2236], ["Ga", 0.0, 0.0, 0.2236], ["Ga", 0.1667, 0.3333, 0.2236], ["Ga", 0.3333, 0.6667, 0.2236], ["Ga", 0.3333, 0.1667, 0.2236], ["Ga", 0.5, 0.5, 0.2236], ["Ga", 0.6667, 0.8333, 0.2236], ["Ga", 0.5, 0.0, 0.2236], ["Ga", 0.6667, 0.3333, 0.2236], ["Ga", 0.8333, 0.6667, 0.2236], ["Ga", 0.8333, 0.1667, 0.2236], ["N", 0.1667, 0.6667, 0.2373], ["N", 0.3333, 1.0, 0.2373], ["N", 0.1667, 0.1667, 0.2373], ["N", 0.3333, 0.5, 0.2373], ["N", 0.5, 0.8333, 0.2373], ["N", 0.5, 0.3333, 0.2373], ["N", 0.6667, 0.6667, 0.2373], ["N", 0.8333, 1.0, 0.2373], ["N", 0.6667, 0.1667, 0.2373], ["N", 0.8333, 0.5, 0.2373], ["N", 0.0, 0.8333, 0.2373], ["N", 1.0, 0.3333, 0.2373], ["H", 0.3333, 1.0, 0.2593], ["H", 0.1667, 0.1667, 0.2593], ["H", 0.3333, 0.5, 0.2593], ["H", 0.5, 0.8333, 0.2593], ["H", 0.6667, 0.6667, 0.2593], ["H", 0.6667, 0.1667, 0.2593], ["H", 0.8333, 0.5, 0.2593], ["H", 0.0, 0.8333, 0.2593], ["H", 1.0, 0.3333, 0.2593], ["O", 0.1925, 0.991, 0.7927], ["O", 0.3422, 0.8236, 0.6889], ["O", 0.6901, 0.3805, 0.9607], ["O", 0.4936, 0.153, 0.6912], ["N", 0.698, 0.7352, 0.8509], ["O", 0.7418, 0.4369, 0.9064], ["Hf", 0.3249, 0.3071, 0.9348], ["O", 0.7891, 0.4216, 0.8417], ["O", 0.0287, 0.8822, 0.9201], ["Hf", 0.0258, 0.8873, 0.7699], ["B", 0.0453, 0.6302, 0.8788], ["O", 0.8423, 0.4175, 0.7108], ["B", 0.4411, 0.8045, 0.9063], ["O", 0.8569, 0.4689, 0.7739], ["O", 0.3252, 0.0132, 0.7399], ["N", 0.0033, 0.5067, 0.6461], ["Hf", 0.6476, 0.6593, 0.6611], ["O", 0.1575, 0.2547, 0.8931], ["O", 0.2106, 0.4994, 0.6934], ["O", 0.3405, 0.1704, 0.9612], ["Hf", 0.2498, 0.6195, 0.7653], ["N", 0.8447, 0.2169, 0.9558], ["O", 0.912, 0.9536, 0.7953], ["B", 0.9702, 0.0999, 0.7274], ["N", 0.3707, 0.8147, 0.7468], ["O", 0.8219, 0.8205, 0.6917], ["N", 0.0833, 0.4613, 0.9259], ["O", 0.8148, 0.1441, 0.6444], ["N", 0.1702, 0.3315, 0.9555], ["Hf", 0.5081, 0.8413, 0.7132], ["N", 0.1703, 0.8601, 0.9584], ["Hf", 0.9308, 0.5542, 0.8144], ["O", 0.0089, 0.9614, 0.9639], ["O", 0.3332, 0.1645, 0.6451], ["O", 0.8896, 0.1442, 0.7414], ["Hf", 0.8116, 0.2927, 0.7518], ["O", 0.4332, 0.5032, 0.8487], ["Hf", 0.504, 0.3408, 0.667], ["N", 0.6884, 0.8982, 0.9583], ["N", 0.8347, 0.6655, 0.6451], ["O", 0.3652, 0.6459, 0.8023], ["Hf", 0.649, 0.5112, 0.9335], ["O", 0.7646, 0.163, 0.7846], ["Hf", 0.6492, 0.1472, 0.6651], ["Hf", 0.1708, 0.1731, 0.6707], ["N", 0.0889, 0.9413, 0.8548], ["O", 0.9079, 0.0354, 0.9149], ["N", 0.2623, 0.602, 0.9623], ["B", 0.5129, 0.455, 0.7683], ["O", 0.0118, 0.0184, 0.7414], ["Hf", 0.2782, 0.7132, 0.8331], ["N", 0.9963, 0.9995, 0.6463], ["Hf", 0.1877, 0.6257, 0.6676], ["O", 0.5738, 0.5551, 0.7888], ["Hf", 0.5363, 0.6323, 0.8835], ["Hf", 0.6836, 0.2748, 0.8718], ["O", 0.8695, 0.712, 0.7456], ["Hf", 0.8178, 0.8521, 0.9387], ["Hf", 0.2678, 0.0356, 0.8317], ["Hf", 0.8956, 0.8628, 0.835], ["O", 0.3259, 0.5056, 0.7505], ["O", 0.0678, 0.501, 0.7449], ["B", 0.428, 0.1505, 0.8904], ["N", 0.3489, 0.2943, 0.7001], ["B", 0.3409, 0.2706, 0.798], ["O", 0.3287, 0.6608, 0.6404], ["Hf", 0.1621, 0.6768, 0.938], ["O", 0.9321, 0.7319, 0.8066], ["Hf", 0.3598, 0.4826, 0.7108], ["Hf", 0.6716, 0.9429, 0.8551], ["Hf", 0.0721, 0.0336, 0.8906], ["Hf", 0.5432, 0.6637, 0.8189], ["Hf", 0.3318, 0.9787, 0.6681], ["N", 0.4952, 0.0138, 0.6422], ["O", 0.6835, 0.8425, 0.6426], ["N", 0.4972, 0.4868, 0.6431], ["Hf", 0.9985, 0.8325, 0.6679], ["O", 0.4661, 0.7528, 0.8529], ["O", 0.5588, 0.4888, 0.7402], ["N", 0.2844, 0.2395, 0.8237], ["N", 0.4692, 0.4346, 0.9032], ["Hf", 0.8459, 0.5013, 0.6686], ["O", 0.1643, 0.8311, 0.6437], ["B", 0.1807, 0.4689, 0.9488], ["N", 0.4601, 0.2071, 0.8612], ["O", 0.8802, 0.011, 0.8583], ["Hf", 0.7707, 0.9941, 0.7768], ["N", 0.5136, 0.0247, 0.9617], ["O", 0.9961, 0.1281, 0.698], ["O", 0.3433, 0.9074, 0.8309], ["O", 0.1306, 0.6225, 0.7994], ["O", 0.7937, 0.6745, 0.9602], ["O", 0.3395, 0.8378, 0.9145], ["O", 0.6499, 0.8848, 0.8106], ["O", 0.1363, 0.79, 0.7501], ["Hf", 0.6674, 0.0512, 0.9358], ["O", 0.4817, 0.4608, 0.9603], ["Hf", 0.9658, 0.5969, 0.7338], ["O", 0.0173, 0.6466, 0.9044], ["Hf", 0.6953, 0.6902, 0.7263], ["N", 0.0809, 0.6165, 0.8528], ["O", 0.4043, 0.6691, 0.9064], ["O", 0.6668, 0.5234, 0.6903], ["O", 0.8295, 0.2522, 0.9018], ["N", 0.5295, 0.1372, 0.9071], ["Hf", 0.4392, 0.2117, 0.733], ["B", 0.2831, 0.8762, 0.7455], ["B", 0.0744, 0.9015, 0.9485], ["O", 0.6987, 0.6949, 0.9115], ["O", 0.1678, 0.3029, 0.6437], ["O", 0.6686, 0.8444, 0.7453], ["N", 0.6764, 0.333, 0.6472], ["O", 0.1704, 0.9912, 0.6878], ["N", 0.291, 0.1282, 0.903], ["N", 0.4103, 0.3069, 0.7726], ["Hf", 0.8312, 0.9989, 0.6679], ["O", 0.9807, 0.5628, 0.9633], ["N", 0.5294, 0.6769, 0.6994], ["Hf", 0.35, 0.3139, 0.8669], ["O", 0.6768, 0.1173, 0.8511], ["Hf", 0.8558, 0.4003, 0.9365], ["Hf", 0.9988, 0.2497, 0.9209], ["Hf", 0.3713, 0.0279, 0.937], ["O", 0.6719, 0.0093, 0.6939], ["O", 0.6188, 0.2331, 0.7436], ["O", 0.0158, 0.6776, 0.6929], ["O", 0.5818, 0.9056, 0.8989]]}, "structure_after_r2scan": {"lattice_angstrom": [[9.567, 5.524, 0.0], [-9.567, 5.524, 0.0], [0.0, 0.0, 46.471]], "sites_fractional": [["Ga", 0.0011, 0.499, 0.6059], ["Ga", 0.1649, 0.8294, 0.6022], ["Ga", 0.0001, 0.9998, 0.6048], ["Ga", 0.1674, 0.3314, 0.6052], ["Ga", 0.3332, 0.6645, 0.6018], ["Ga", 0.3322, 0.1646, 0.6032], ["Ga", 0.4946, 0.4952, 0.6026], ["Ga", 0.6669, 0.8351, 0.6015], ["Ga", 0.4992, 0.9989, 0.6026], ["Ga", 0.6689, 0.3333, 0.6049], ["Ga", 0.8336, 0.6638, 0.6041], ["Ga", 0.8341, 0.1667, 0.6031], ["N", 0.1651, 0.6646, 0.5893], ["N", 0.3307, 0.998, 0.5895], ["N", 0.1663, 0.1643, 0.5901], ["N", 0.33, 0.4959, 0.5891], ["N", 0.5003, 0.8331, 0.5891], ["N", 0.5006, 0.3294, 0.59], ["N", 0.6658, 0.6655, 0.59], ["N", 0.8353, 0.0012, 0.5897], ["N", 0.6685, 0.1674, 0.5897], ["N", 0.8339, 0.4981, 0.5901], ["N", 0.9991, 0.8329, 0.5901], ["N", 0.0012, 0.3324, 0.5909], ["Ga", 0.1657, 0.6659, 0.5478], ["Ga", 0.3328, 0.9999, 0.5477], ["Ga", 0.1665, 0.1665, 0.5482], ["Ga", 0.3324, 0.4988, 0.5477], ["Ga", 0.4999, 0.8334, 0.5474], ["Ga", 0.5005, 0.3325, 0.548], ["Ga", 0.6669, 0.6662, 0.5479], ["Ga", 0.8344, 0.0008, 0.5477], ["Ga", 0.6673, 0.1676, 0.5479], ["Ga", 0.8336, 0.4996, 0.5484], ["Ga", 0.9996, 0.8335, 0.5481], ["Ga", 0.0007, 0.3339, 0.5486], ["N", 0.0, 0.5, 0.5341], ["N", 0.1667, 0.8333, 0.5341], ["N", 0.0, 0.0, 0.5341], ["N", 0.1667, 0.3333, 0.5341], ["N", 0.3333, 0.6667, 0.5341], ["N", 0.3333, 0.1667, 0.5341], ["N", 0.5, 0.5, 0.5341], ["N", 0.6667, 0.8333, 0.5341], ["N", 0.5, 0.0, 0.5341], ["N", 0.6667, 0.3333, 0.5341], ["N", 0.8333, 0.6667, 0.5341], ["N", 0.8333, 0.1667, 0.5341], ["Ga", 0.0, 0.5, 0.492], ["Ga", 0.1667, 0.8333, 0.492], ["Ga", 0.0, 0.0, 0.492], ["Ga", 0.1667, 0.3333, 0.492], ["Ga", 0.3333, 0.6667, 0.492], ["Ga", 0.3333, 0.1667, 0.492], ["Ga", 0.5, 0.5, 0.492], ["Ga", 0.6667, 0.8333, 0.492], ["Ga", 0.5, 0.0, 0.492], ["Ga", 0.6667, 0.3333, 0.492], ["Ga", 0.8333, 0.6667, 0.492], ["Ga", 0.8333, 0.1667, 0.492], ["N", 0.1667, 0.6667, 0.4782], ["N", 0.3333, 1.0, 0.4782], ["N", 0.1667, 0.1667, 0.4782], ["N", 0.3333, 0.5, 0.4782], ["N", 0.5, 0.8333, 0.4782], ["N", 0.5, 0.3333, 0.4782], ["N", 0.6667, 0.6667, 0.4782], ["N", 0.8333, 1.0, 0.4782], ["N", 0.6667, 0.1667, 0.4782], ["N", 0.8333, 0.5, 0.4782], ["N", 0.0, 0.8333, 0.4782], ["N", 1.0, 0.3333, 0.4782], ["Ga", 0.1667, 0.6667, 0.4361], ["Ga", 0.3333, 1.0, 0.4361], ["Ga", 0.1667, 0.1667, 0.4361], ["Ga", 0.3333, 0.5, 0.4361], ["Ga", 0.5, 0.8333, 0.4361], ["Ga", 0.5, 0.3333, 0.4361], ["Ga", 0.6667, 0.6667, 0.4361], ["Ga", 0.8333, 1.0, 0.4361], ["Ga", 0.6667, 0.1667, 0.4361], ["Ga", 0.8333, 0.5, 0.4361], ["Ga", 0.0, 0.8333, 0.4361], ["Ga", 1.0, 0.3333, 0.4361], ["N", 0.0, 0.5, 0.4223], ["N", 0.1667, 0.8333, 0.4223], ["N", 0.0, 0.0, 0.4223], ["N", 0.1667, 0.3333, 0.4223], ["N", 0.3333, 0.6667, 0.4223], ["N", 0.3333, 0.1667, 0.4223], ["N", 0.5, 0.5, 0.4223], ["N", 0.6667, 0.8333, 0.4223], ["N", 0.5, 0.0, 0.4223], ["N", 0.6667, 0.3333, 0.4223], ["N", 0.8333, 0.6667, 0.4223], ["N", 0.8333, 0.1667, 0.4223], ["Ga", 0.0, 0.5, 0.3802], ["Ga", 0.1667, 0.8333, 0.3802], ["Ga", 0.0, 0.0, 0.3802], ["Ga", 0.1667, 0.3333, 0.3802], ["Ga", 0.3333, 0.6667, 0.3802], ["Ga", 0.3333, 0.1667, 0.3802], ["Ga", 0.5, 0.5, 0.3802], ["Ga", 0.6667, 0.8333, 0.3802], ["Ga", 0.5, 0.0, 0.3802], ["Ga", 0.6667, 0.3333, 0.3802], ["Ga", 0.8333, 0.6667, 0.3802], ["Ga", 0.8333, 0.1667, 0.3802], ["N", 0.1667, 0.6667, 0.3664], ["N", 0.3333, 1.0, 0.3664], ["N", 0.1667, 0.1667, 0.3664], ["N", 0.3333, 0.5, 0.3664], ["N", 0.5, 0.8333, 0.3664], ["N", 0.5, 0.3333, 0.3664], ["N", 0.6667, 0.6667, 0.3664], ["N", 0.8333, 1.0, 0.3664], ["N", 0.6667, 0.1667, 0.3664], ["N", 0.8333, 0.5, 0.3664], ["N", 0.0, 0.8333, 0.3664], ["N", 1.0, 0.3333, 0.3664], ["H", 0.3333, 1.0, 0.3445], ["H", 0.1667, 0.1667, 0.3445], ["H", 0.3333, 0.5, 0.3445], ["H", 0.5, 0.8333, 0.3445], ["H", 0.6667, 0.6667, 0.3445], ["H", 0.6667, 0.1667, 0.3445], ["H", 0.8333, 0.5, 0.3445], ["H", 0.0, 0.8333, 0.3445], ["H", 1.0, 0.3333, 0.3445], ["Ga", 0.0008, 0.5102, 0.0015], ["Ga", 0.1686, 0.8364, 0.0012], ["Ga", 0.0007, 0.9965, 0.003], ["Ga", 0.1667, 0.3316, 0.9987], ["Ga", 0.3283, 0.6579, 0.9999], ["Ga", 0.3363, 0.1678, 0.0024], ["Ga", 0.4986, 0.4979, 0.0007], ["Ga", 0.6652, 0.8426, 0.9971], ["Ga", 0.5026, 0.0015, 0.0016], ["Ga", 0.669, 0.3363, 1.0], ["Ga", 0.8285, 0.6657, 1.0], ["Ga", 0.8376, 0.1762, 0.9962], ["N", 0.1692, 0.6717, 0.0149], ["N", 0.3347, 0.0019, 0.0151], ["N", 0.167, 0.1664, 0.0138], ["N", 0.3324, 0.4941, 0.0143], ["N", 0.4957, 0.829, 0.0133], ["N", 0.5029, 0.3342, 0.0144], ["N", 0.6628, 0.6712, 0.0127], ["N", 0.8369, 0.0075, 0.0127], ["N", 0.672, 0.1715, 0.0137], ["N", 0.8309, 0.503, 0.0148], ["N", 0.9973, 0.8281, 0.0149], ["N", 0.0037, 0.3403, 0.0124], ["Ga", 0.1673, 0.6675, 0.0563], ["Ga", 0.3336, 0.9999, 0.0565], ["Ga", 0.1668, 0.1675, 0.0561], ["Ga", 0.3331, 0.4991, 0.0559], ["Ga", 0.4996, 0.8321, 0.0554], ["Ga", 0.5012, 0.3339, 0.0562], ["Ga", 0.6661, 0.668, 0.0551], ["Ga", 0.8328, 0.0015, 0.0551], ["Ga", 0.6684, 0.1681, 0.0555], ["Ga", 0.8328, 0.5005, 0.0562], ["Ga", 0.9994, 0.8316, 0.0565], ["Ga", 0.0001, 0.3336, 0.055], ["N", 0.0, 0.5, 0.0697], ["N", 0.1667, 0.8333, 0.0697], ["N", 0.0, 0.0, 0.0697], ["N", 0.1667, 0.3333, 0.0697], ["N", 0.3333, 0.6667, 0.0697], ["N", 0.3333, 0.1667, 0.0697], ["N", 0.5, 0.5, 0.0697], ["N", 0.6667, 0.8333, 0.0697], ["N", 0.5, 0.0, 0.0697], ["N", 0.6667, 0.3333, 0.0697], ["N", 0.8333, 0.6667, 0.0697], ["N", 0.8333, 0.1667, 0.0697], ["Ga", 0.0, 0.5, 0.1118], ["Ga", 0.1667, 0.8333, 0.1118], ["Ga", 0.0, 0.0, 0.1118], ["Ga", 0.1667, 0.3333, 0.1118], ["Ga", 0.3333, 0.6667, 0.1118], ["Ga", 0.3333, 0.1667, 0.1118], ["Ga", 0.5, 0.5, 0.1118], ["Ga", 0.6667, 0.8333, 0.1118], ["Ga", 0.5, 0.0, 0.1118], ["Ga", 0.6667, 0.3333, 0.1118], ["Ga", 0.8333, 0.6667, 0.1118], ["Ga", 0.8333, 0.1667, 0.1118], ["N", 0.1667, 0.6667, 0.1256], ["N", 0.3333, 1.0, 0.1256], ["N", 0.1667, 0.1667, 0.1256], ["N", 0.3333, 0.5, 0.1256], ["N", 0.5, 0.8333, 0.1256], ["N", 0.5, 0.3333, 0.1256], ["N", 0.6667, 0.6667, 0.1256], ["N", 0.8333, 1.0, 0.1256], ["N", 0.6667, 0.1667, 0.1256], ["N", 0.8333, 0.5, 0.1256], ["N", 0.0, 0.8333, 0.1256], ["N", 1.0, 0.3333, 0.1256], ["Ga", 0.1667, 0.6667, 0.1677], ["Ga", 0.3333, 1.0, 0.1677], ["Ga", 0.1667, 0.1667, 0.1677], ["Ga", 0.3333, 0.5, 0.1677], ["Ga", 0.5, 0.8333, 0.1677], ["Ga", 0.5, 0.3333, 0.1677], ["Ga", 0.6667, 0.6667, 0.1677], ["Ga", 0.8333, 1.0, 0.1677], ["Ga", 0.6667, 0.1667, 0.1677], ["Ga", 0.8333, 0.5, 0.1677], ["Ga", 0.0, 0.8333, 0.1677], ["Ga", 1.0, 0.3333, 0.1677], ["N", 0.0, 0.5, 0.1814], ["N", 0.1667, 0.8333, 0.1814], ["N", 0.0, 0.0, 0.1814], ["N", 0.1667, 0.3333, 0.1814], ["N", 0.3333, 0.6667, 0.1814], ["N", 0.3333, 0.1667, 0.1814], ["N", 0.5, 0.5, 0.1814], ["N", 0.6667, 0.8333, 0.1814], ["N", 0.5, 0.0, 0.1814], ["N", 0.6667, 0.3333, 0.1814], ["N", 0.8333, 0.6667, 0.1814], ["N", 0.8333, 0.1667, 0.1814], ["Ga", 0.0, 0.5, 0.2236], ["Ga", 0.1667, 0.8333, 0.2236], ["Ga", 0.0, 0.0, 0.2236], ["Ga", 0.1667, 0.3333, 0.2236], ["Ga", 0.3333, 0.6667, 0.2236], ["Ga", 0.3333, 0.1667, 0.2236], ["Ga", 0.5, 0.5, 0.2236], ["Ga", 0.6667, 0.8333, 0.2236], ["Ga", 0.5, 0.0, 0.2236], ["Ga", 0.6667, 0.3333, 0.2236], ["Ga", 0.8333, 0.6667, 0.2236], ["Ga", 0.8333, 0.1667, 0.2236], ["N", 0.1667, 0.6667, 0.2373], ["N", 0.3333, 1.0, 0.2373], ["N", 0.1667, 0.1667, 0.2373], ["N", 0.3333, 0.5, 0.2373], ["N", 0.5, 0.8333, 0.2373], ["N", 0.5, 0.3333, 0.2373], ["N", 0.6667, 0.6667, 0.2373], ["N", 0.8333, 1.0, 0.2373], ["N", 0.6667, 0.1667, 0.2373], ["N", 0.8333, 0.5, 0.2373], ["N", 0.0, 0.8333, 0.2373], ["N", 1.0, 0.3333, 0.2373], ["H", 0.3333, 1.0, 0.2593], ["H", 0.1667, 0.1667, 0.2593], ["H", 0.3333, 0.5, 0.2593], ["H", 0.5, 0.8333, 0.2593], ["H", 0.6667, 0.6667, 0.2593], ["H", 0.6667, 0.1667, 0.2593], ["H", 0.8333, 0.5, 0.2593], ["H", 0.0, 0.8333, 0.2593], ["H", 1.0, 0.3333, 0.2593], ["O", 0.1883, 0.9886, 0.7922], ["O", 0.3384, 0.8212, 0.6889], ["O", 0.6932, 0.3791, 0.9604], ["O", 0.492, 0.1505, 0.6908], ["N", 0.6902, 0.7359, 0.8504], ["O", 0.7342, 0.4302, 0.9061], ["Hf", 0.3245, 0.3036, 0.9354], ["O", 0.7821, 0.4222, 0.8418], ["O", 0.0322, 0.8681, 0.9205], ["Hf", 0.0195, 0.8834, 0.77], ["B", 0.0309, 0.6169, 0.8793], ["O", 0.838, 0.4173, 0.7102], ["B", 0.4355, 0.7988, 0.9059], ["O", 0.8459, 0.4684, 0.7739], ["O", 0.3273, 0.0003, 0.74], ["N", 0.0039, 0.5073, 0.6462], ["Hf", 0.6438, 0.6579, 0.6608], ["O", 0.1629, 0.2501, 0.8948], ["O", 0.2116, 0.4997, 0.6944], ["O", 0.3387, 0.1656, 0.9618], ["Hf", 0.2348, 0.6007, 0.7658], ["N", 0.8433, 0.2131, 0.955], ["O", 0.9009, 0.9488, 0.7938], ["B", 0.9678, 0.096, 0.7275], ["N", 0.3595, 0.794, 0.7468], ["O", 0.8196, 0.82, 0.6913], ["N", 0.087, 0.4556, 0.9254], ["O", 0.8128, 0.1426, 0.6442], ["N", 0.1688, 0.3254, 0.9561], ["Hf", 0.5039, 0.8367, 0.7132], ["N", 0.1712, 0.8522, 0.9595], ["Hf", 0.9207, 0.5545, 0.814], ["O", 0.0084, 0.9545, 0.9635], ["O", 0.3315, 0.1638, 0.6449], ["O", 0.8869, 0.1392, 0.7419], ["Hf", 0.8163, 0.294, 0.7523], ["O", 0.432, 0.4981, 0.8494], ["Hf", 0.5026, 0.3397, 0.6671], ["N", 0.6876, 0.8937, 0.9573], ["N", 0.8334, 0.6652, 0.6451], ["O", 0.3496, 0.6281, 0.8026], ["Hf", 0.6476, 0.5088, 0.9332], ["O", 0.7635, 0.1644, 0.7851], ["Hf", 0.648, 0.146, 0.6653], ["Hf", 0.1689, 0.1729, 0.671], ["N", 0.0855, 0.9499, 0.8548], ["O", 0.9134, 0.0282, 0.9129], ["N", 0.2618, 0.596, 0.9624], ["B", 0.5116, 0.4507, 0.7679], ["O", 0.0133, 0.0162, 0.7408], ["Hf", 0.2661, 0.7028, 0.8328], ["N", 0.9948, 0.9992, 0.6464], ["Hf", 0.1884, 0.6242, 0.6681], ["O", 0.5694, 0.5481, 0.789], ["Hf", 0.5325, 0.6312, 0.8835], ["Hf", 0.6811, 0.2732, 0.8712], ["O", 0.864, 0.7086, 0.7456], ["Hf", 0.817, 0.8481, 0.9378], ["Hf", 0.2643, 0.0308, 0.8311], ["Hf", 0.8874, 0.8687, 0.8349], ["O", 0.3059, 0.483, 0.7513], ["O", 0.0469, 0.481, 0.7462], ["B", 0.4322, 0.1443, 0.8912], ["N", 0.3478, 0.2898, 0.7], ["B", 0.3484, 0.2676, 0.7976], ["O", 0.3271, 0.6587, 0.6405], ["Hf", 0.1642, 0.6696, 0.9374], ["O", 0.9284, 0.7352, 0.8068], ["Hf", 0.3582, 0.4767, 0.712], ["Hf", 0.6531, 0.9374, 0.8526], ["Hf", 0.0857, 0.0281, 0.8931], ["Hf", 0.5318, 0.6532, 0.8185], ["Hf", 0.329, 0.9766, 0.6683], ["N", 0.494, 0.0135, 0.6423], ["O", 0.683, 0.8419, 0.6422], ["N", 0.496, 0.4843, 0.6428], ["Hf", 0.9964, 0.8311, 0.6681], ["O", 0.4512, 0.7408, 0.8527], ["O", 0.5515, 0.4937, 0.7397], ["N", 0.2932, 0.2378, 0.8234], ["N", 0.4683, 0.4321, 0.9035], ["Hf", 0.8453, 0.5001, 0.6684], ["O", 0.1632, 0.8312, 0.6435], ["B", 0.1809, 0.4622, 0.9487], ["N", 0.4594, 0.2009, 0.8623], ["O", 0.8587, 0.0169, 0.8518], ["Hf", 0.7593, 0.9905, 0.777], ["N", 0.5138, 0.0199, 0.962], ["O", 0.993, 0.1263, 0.6981], ["O", 0.3339, 0.8976, 0.8301], ["O", 0.1172, 0.6113, 0.7997], ["O", 0.7936, 0.6731, 0.9601], ["O", 0.3363, 0.8351, 0.9143], ["O", 0.6278, 0.8736, 0.8085], ["O", 0.1304, 0.7807, 0.7506], ["Hf", 0.6633, 0.0488, 0.9348], ["O", 0.4811, 0.4568, 0.9606], ["Hf", 0.9585, 0.5934, 0.734], ["O", 0.0006, 0.6198, 0.9057], ["Hf", 0.6936, 0.6923, 0.726], ["N", 0.0713, 0.6165, 0.8529], ["O", 0.3957, 0.6626, 0.9067], ["O", 0.6622, 0.5227, 0.6898], ["O", 0.8319, 0.2512, 0.9011], ["N", 0.5319, 0.1286, 0.908], ["Hf", 0.4374, 0.1992, 0.733], ["B", 0.2775, 0.8614, 0.7458], ["B", 0.0733, 0.8896, 0.9493], ["O", 0.6968, 0.6908, 0.911], ["O", 0.1682, 0.3036, 0.6439], ["O", 0.6622, 0.8427, 0.7448], ["N", 0.6753, 0.3321, 0.6472], ["O", 0.1691, 0.9906, 0.6877], ["N", 0.2973, 0.1248, 0.9041], ["N", 0.4152, 0.3018, 0.7717], ["Hf", 0.8288, 0.9979, 0.6679], ["O", 0.9829, 0.5563, 0.9633], ["N", 0.5253, 0.6746, 0.6992], ["Hf", 0.3511, 0.309, 0.8674], ["O", 0.6626, 0.114, 0.8501], ["Hf", 0.858, 0.4011, 0.9351], ["Hf", 0.9971, 0.2439, 0.9202], ["Hf", 0.3698, 0.0229, 0.9379], ["O", 0.6683, 0.0057, 0.6938], ["O", 0.6204, 0.2277, 0.7425], ["O", 0.0115, 0.6768, 0.6931], ["O", 0.5759, 0.8962, 0.8981]]}, "definitions": "The barrier for holes is the channel's valence edge less the insulator's, and that for electrons is the insulator's conduction edge less the channel's. By our own rule, the glass's valence edge passes over one filled level for every 20 anions, which in oxides usually puts it 0.2 to 0.7 eV under the highest, and with nitrogen can put it further. Its conduction edge passes over up to as many empty levels that are spread over fewer than ten atoms.", "run_times": ["r²SCAN and HSE06 on the channel's crystal (4 atoms): 11 s on 16 vCPUs (Intel Xeon).", "melt, quench and vibrations of the glass with PET-MAD, 6 runs (106 atoms): 1,782 to 2,114 s each on 4 vCPUs (AMD EPYC).", "r²SCAN relaxation of the glass in the DFT code, 6 runs (106 atoms): 197 to 1,132 s each on 16 vCPUs (AMD EPYC, Intel Xeon).", "levels of the glass in the DFT code, once with HSE06 and twice with dielectric-dependent PBE0, 6 runs (106 atoms): 502 to 942 s each on 16 vCPUs (AMD EPYC, Intel Xeon).", "melt and quench of the insulator on the channel with PET-MAD, 10 runs (295 atoms): 1,401 to 2,539 s each on 16 vCPUs (AMD EPYC).", "r²SCAN relaxation of the stack in the DFT code, 10 runs (385 atoms): 489 to 1,904 s each on 16 vCPUs (AMD EPYC, Intel Xeon)."]}